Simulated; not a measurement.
{"what": "Modifying a surface, as before an etch: added I, on bare TiN(100)", "coverage": "6 I atoms in the cell, which is 8.4 per nm², or 3/4 for each (1×1) cell of the unreconstructed face", "series": "The coverage changes, through 1, 2, 4, 6 and 8 in the cell.", "method": "Plane-wave PAW DFT in our DFT code, with a smooth cutoff centred on 570 eV, a shifted 4×4 mesh, a dipole correction, and Gaussian smearing of 0.2 eV, extrapolated to zero. Slabs and gases were relaxed in r²SCAN+rVV10. RPBE and rev-vdW-DF2 are single points on the r²SCAN+rVV10 structures and lattice, and of those only rev-vdW-DF2 has dispersion. The cell keeps the untreated lattice, so a modified layer can be strained. Energies have no zero-point, thermal or spin–orbit terms, and none is a barrier. Each slab's energy had a search for lower electronic states, spin-polarised ones included. Each gas is the lowest of a few shapes, in each functional's own lowest spin, which needn't be the measured ground state.", "starting_surface": "Ti₃₂N₃₂, over 71.4 Å². The slab was cut from the bulk crystal, with 4 atomic layers. The lowest 2 are held at the bulk's places.", "search": "Basin hopping with short anneals, on the learned potentials PET-MAD-XS and PET-MAD-S (1.6), which have no spin, tried 6,726 structures, with the added atoms on the surface, in its bonds and beneath it. The lowest structures at a neighbouring coverage (after a further search) and with other added elements were also tried here, first on a learned potential. The surface's own atoms could move, but none was added or lost. A structure didn't count if a molecule had come off, if two like added atoms had bonded, if one lay among the held atoms, or if it stood over 6 Å above the starting top. DFT calculated 2 of them and relaxed 2, with PET-MAD-S choosing the optimiser's steps. DFT ranked them without spin, apart from the few that had a search for lower states. The lowest in this cell needn't be the real surface's form, nor one that it can reach.", "known_errors": "This surface's values haven't been checked against measurements. On elemental metals, r²SCAN+rVV10 overbound 14 measured adatoms by a mean 12% of their bonds (0.41 eV), and RPBE erred by 5%. Against nine measured enthalpies of reactions among main-group gases, the bare electronic energies were off by a mean 2% (0.16 eV) in r²SCAN+rVV10, 8% in RPBE, 5% in rev-vdW-DF2 and 2% in HSE06. Against four of tungsten's fluorides, which also lack spin–orbit coupling, r²SCAN+rVV10 overbound by a mean 7% (0.9 eV). Removal energies haven't been checked against measurements, and aren't etch rates. They can jump by several eV between coverages, with how well the hole heals. Of about 1,600 whose remaining atoms another calculation also reached, a fifth were over 10% lower with the rest in its lowest known form. RPBE's removal energies can be far below the others'. In one test each on Si, TiN and HfO₂, relaxing the slabs in RPBE at its own volume raised them by 1, 5 and 19% (up to 0.65 eV), which closed under a fifth of that difference. A second search, twice as hard and from another seed, ended over 0.05 eV a cell above or below the first in 3 of 78 plain overlayers, and in 33 of 76 rebuilt layers. Those 33 differed by a median 3% of the mean reaction energy (0.04 eV), and four by over 10%. On the same structures and one k-point, VASP differed from our DFT code by a mean 0.7% in both 173 reaction energies (0.01 eV) and 100 removal energies (0.03 eV). We relaxed six structures on this face again in r²SCAN+rVV10, on a slab with two more free layers. That raised their mean reaction energies by 1 to 5% (0.05 to 0.13 eV), and moved their changes of the work function by at most 4%.", "lowest_structure_in_r²SCAN+rVV10": "The added atoms lie on the surface, and break none of its back bonds. Of the added I, 6 pairs lie only 3.15 to 3.16 Å apart, against 2.67 in I₂(g). That is beyond our limit for a bond, and they may be partly bonded or only crowded.", "reaction_energies_eV (negative is downhill)": [{"reaction": "1/2 I₂(g) → I(surface)", "mean_from_the_starting_surface": {"r²SCAN+rVV10": -1.35, "RPBE": -0.58, "rev-vdW-DF2": -1.2}, "methods_on_its_sign": "they agree", "mean_from_4_to_6_in_the_cell": {"r²SCAN+rVV10": -0.39, "RPBE": 0.42, "rev-vdW-DF2": -0.45}}, {"reaction": "I(g) → I(surface)", "mean_from_the_starting_surface": {"r²SCAN+rVV10": -2.39, "RPBE": -1.57, "rev-vdW-DF2": -2.32}, "methods_on_its_sign": "they agree"}, {"reaction": "HI(g) → I(surface) + 1/2 H₂(g)", "mean_from_the_starting_surface": {"r²SCAN+rVV10": -1.3, "RPBE": -0.54, "rev-vdW-DF2": -1.19}, "methods_on_its_sign": "they agree"}], "taking_off_an_atom": {"about": "The energy to take one atom of the surface into the gas, alone or with ligands from within 5 Å. PET-MAD-S ranked up to 12 unlike atoms that have enough within that reach, mostly with only their own and the nearest others, and DFT relaxed what the easiest of those left behind. That had no further search, so each value is an upper bound on its reaction's energy in this cell. A lone atom was taken from a modified site. Bonds and moves are net changes, since a like atom can drop into the hole. Only these products were tried.", "from_this_surface": [{"leaves_as": "TiI(g)", "its_unpaired_electrons_in_r²SCAN+rVV10": 3, "energy_eV": {"r²SCAN+rVV10": 6.94, "RPBE": 5.5, "rev-vdW-DF2": 7.58}, "methods_on_the_sign": "they agree", "bonds_cut": {"Ti–N": 5}, "its_ligands": "It had 1 of its 1 ligand already.", "atoms_tried": 3, "largest_move_of_the_rest_Å": 1.04}, {"leaves_as": "TiI₄(g)", "its_unpaired_electrons_in_r²SCAN+rVV10": 0, "energy_eV": {"r²SCAN+rVV10": 3.08, "RPBE": -0.22, "rev-vdW-DF2": 3.28}, "methods_on_the_sign": "they disagree, though the two with dispersion agree", "bonds_cut": {"Ti–N": 5, "Ti–I": 3}, "its_ligands": "It had 1 of its 4 ligands, and took 3 from other atoms.", "atoms_tried": 3, "largest_move_of_the_rest_Å": 0.88}], "from_the_starting_surface": [{"leaves_as": "Ti(g)", "its_unpaired_electrons_in_r²SCAN+rVV10": 4, "energy_eV": {"r²SCAN+rVV10": 8.52, "RPBE": 8.07, "rev-vdW-DF2": 9.17}, "methods_on_the_sign": "they agree", "bonds_cut": {"Ti–N": 5}, "atoms_tried": 1, "largest_move_of_the_rest_Å": 0.13}]}, "the_modified_layer": {"about": "All in r²SCAN+rVV10, as means over each group. For the surface's own atoms, two numbers are the values before and after the modification. Bonds are judged by distance. A back bond joins two of the starting surface's atoms, other than H and terminal groups, and counts as broken once it's 25% longer or another atom has gone into it. ICOHP (more negative for a stronger covalent bond, and not a bond energy) and the bond order ICOBI come from our DFT code's own, still provisional projection, and compare only between bonds of the same elements. Bader's charges are left out where their basins are in doubt. Löwdin's depend on the projection, and show only trends.", "added_atoms": [{"atoms": "6 I, bonded to 1 Ti", "height_over_those_Å": 2.81, "Bader_charge_e": -0.27, "Löwdin_charge_e": -0.08, "I–Ti": {"length_Å": 2.895, "range_Å": [2.82, 2.93], "ICOHP_eV": -2.12, "ICOBI": 0.45}}], "lowest_and_highest_added_atom_over_the_starting_top_Å": [2.76, 2.8], "mean_distance_to_the_nearest_like_added_atom_Å": {"I": 3.15}, "the_surface's_atoms": [{"atoms": "6 Ti, bonded to 1 I of the added atoms", "rise_Å": 0.12, "Bader_charge_e": [1.84, 1.9], "change_of_Löwdin_charge_e": 0.01, "back_bonds_an_atom": {"before": 5.0, "kept": 5.0}, "kept_back_bonds": {"to": "N", "length_Å": [2.092, 2.109], "ICOHP_eV": [-3.52, -3.34], "ICOBI": [0.578, 0.533]}}], "broken_back_bonds_in_the_cell": 0}, "levels_eV": {"work_function_before_and_after": {"r²SCAN+rVV10": [2.8, 5.04], "RPBE": [2.63, 4.79], "rev-vdW-DF2": [3.19, 5.08]}, "its_change": {"r²SCAN+rVV10": 2.23, "RPBE": 2.15, "rev-vdW-DF2": 1.89}}, "other_structures": {"others_that_r²SCAN+rVV10_relaxed_to_within_0.01_to_0.2_eV_a_cell": 0, "some_with_other_sites_or_bonds (which needn't be the next lowest)": [{"r²SCAN+rVV10_energy_above_this_one_eV_a_cell": 1.44, "added_atoms": "4 I bonded to 1 Ti; 2 I bonded to 2 Ti, with at least one of those over 0.6 Å above it. Broken bonds of the surface's own: 5."}]}, "structure": {"about": "Relaxed in r²SCAN+rVV10, in Cartesian Å, and without its 32 deepest atoms.", "cell": [[8.449, 0.0, 0.0], [0.0, 8.449, 0.0], [0.0, 0.0, 26.0]], "added": ["I 0.00 8.44 11.19", "I 4.22 8.45 11.19", "I 2.69 2.76 11.15", "I 1.53 5.68 11.15", "I 6.92 2.76 11.14", "I 5.75 5.69 11.14"], "others": ["Ti 8.45 0.00 8.37", "Ti 4.22 8.45 8.37", "Ti 6.35 2.15 8.34", "Ti 2.13 2.15 8.34", "Ti 2.10 6.30 8.33", "Ti 6.32 6.30 8.33", "N 6.34 0.00 8.32", "N 2.11 0.00 8.32", "N 0.03 2.11 8.30", "N 4.25 2.11 8.30", "N 4.20 6.34 8.30", "N 8.42 6.34 8.30", "Ti 4.23 4.23 8.27", "Ti 8.45 4.22 8.27", "N 2.11 4.22 8.26", "N 6.34 4.22 8.26", "N 0.00 0.00 6.26", "N 4.22 8.45 6.26", "N 4.22 4.22 6.25", "N 0.00 4.22 6.25", "N 2.11 6.34 6.25", "N 2.12 2.11 6.25", "N 6.33 6.34 6.25", "N 6.34 2.11 6.25", "Ti 2.11 0.00 6.24", "Ti 6.34 0.00 6.24", "Ti 4.23 2.08 6.23", "Ti 0.01 2.08 6.23", "Ti 8.44 6.37 6.23", "Ti 4.22 6.37 6.23", "Ti 2.11 4.22 6.21", "Ti 6.34 4.22 6.21"]}, "run_times": ["r²SCAN+rVV10 relaxation of the starting surface in our DFT code, with other functionals' single points (64 atoms): 906 s on 16 vCPUs (AMD EPYC).", "r²SCAN+rVV10 relaxations of a gas in our DFT code, with other functionals' single points, 7 runs (1 to 5 atoms): 29 to 2,427 s each on 8 vCPUs (AMD EPYC).", "relaxations with the treatment undone, on the learned potential PET-MAD-S (1.6): 19 s on 32 vCPUs (Intel Xeon).", "r²SCAN+rVV10 relaxations of the surfaces that products leave behind, in our DFT code, with other functionals' single points, 2 runs (63 to 68 atoms): 399 to 1,655 s each on 32 vCPUs (AMD EPYC).", "basin hopping on the learned potentials PET-MAD-XS and PET-MAD-S (1.6), 3 runs (70 atoms): 884 to 1,140 s each on 16 vCPUs (AMD EPYC).", "r²SCAN+rVV10 relaxations of a coverage's candidates in our DFT code, with other functionals' single points (70 atoms): 2,939 s on 32 vCPUs (AMD EPYC).", "relaxations with a learned potential, and not DFT (70 atoms): 2 s on one shared H100.", "a look for atoms to remove, on the learned potential PET-MAD-S (1.6): 21 s on 32 vCPUs (AMD EPYC 9755)."]}